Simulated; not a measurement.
{"material": "amorphous B₀.₅Zr₀.₅O₁.₀₇N₀.₄₆ on 4H-SiC", "family": "amorphous insulators on GaN and silicon carbide", "design": {"channel": "4H-SiC", "host": "Zr", "guest": "B", "share": 0.5, "nitrogen": 0.3}, "what": "one cell of amorphous B₀.₅Zr₀.₅O₁.₀₇N₀.₄₆", "formula": "Zr23B23N21O49", "method": "Quenched from the melt with the learned potential PET-MAD, which also gave the vibrations, and relaxed with its cell in r²SCAN (our DFT code). The gap with vibrations is from one snapshot, so its difference from the gap at rest is noisy. A gap is at Γ. It passes over one filled level for every 20 anions, and up to as many empty ones that are spread over fewer than ten atoms. The optical permittivity is from r²SCAN in VASP.", "check_against_measurements": {"summary": "Barriers for holes were compared with 18 photoemission values from three groups, mostly of simple oxides on GaN. A change of insulator within one group's values was 0.63 eV off, against 1.03 eV for predicting no change, but among the metal oxides alone it was hardly better than predicting no change. Barriers for electrons failed the same check (1.6 eV off, no better than no change), and oxynitrides, the interface's own dipole and the other properties are unchecked.", "properties": {"barrier for holes": {"bar": "missed, with an error in a change of 0.63 eV, where 0.5 was allowed and predicting no change gives 1.03", "least_change_taken_as_resolved": "0.65 eV"}}, "failed": {"barrier for electrons": "an error in a change of 1.63 eV, against a bar of 0.50 and 1.60 for predicting no change"}}, "known_limit": "Against 12 measured cases on GaN and SiC, ten of this method's conduction edges were within about 0.8 eV, as often high as low. MgO's was about 3 eV too low, and that of an oxide of Al and Ti 1.5 eV too high. So a change in the barrier for electrons between insulators was no better than predicting none.", "caveats": ["By our own rule, a cell is partly crystallised if its cations' strongest Bragg peak is over half a perfect crystal's. Glassy ones have 0.15 to 0.4 of it, and some lie between.", "The hybrid's gaps of these glasses can miss those of real films by about 2 eV either way. Silica's is 9.9 eV against a measured 8.9 (Afanas'ev and Stesmans, 2000), and MgO's barriers on GaN are 2.3 eV for holes and 0.1 for electrons, against a measured 1.2 and 2.8 (Supardan and colleagues, 2019)."], "quench_ps": 14.4, "partly_crystallised": false, "density_g_cm3": 3.987, "optical_permittivity_zz": 4.295, "gap_ev": {"r2scan": 3.43, "hse06": 4.355, "dielectric_dependent_pbe0": 4.971, "dielectric_dependent_pbe0_with_vibrations": 4.754}, "cations": {"B": {"anions_around": 3.043, "median_bond_angstrom": 1.421}, "Zr": {"anions_around": 6.478, "median_bond_angstrom": 2.16}}, "largest_force_left_ev_angstrom": 0.038, "structure_from_learned_potential": {"lattice_angstrom": [[11.277, 0.0, 0.0], [0.0, 11.277, 0.0], [0.0, 0.0, 11.277]], "sites_fractional": [["N", 0.287, 0.5128, 0.1106], ["O", 0.5098, 0.4858, 0.6614], ["N", 0.3591, 0.717, 0.6067], ["O", 0.0069, 0.8625, 0.7197], ["N", 0.3884, 0.8711, 0.4481], ["O", 0.6152, 0.2238, 0.7888], ["O", 0.0292, 0.0963, 0.7211], ["Zr", 0.8316, 0.7646, 0.6901], ["O", 0.823, 0.1396, 0.8324], ["O", 0.8923, 0.1234, 0.3135], ["O", 0.7361, 0.705, 0.8339], ["N", 0.5499, 0.7262, 0.4829], ["O", 0.4799, 0.6285, 0.8241], ["N", 0.3514, 0.12, 0.1517], ["B", 0.0513, 0.002, 0.1041], ["O", 0.5152, 0.1214, 0.5978], ["Zr", 0.6752, 0.065, 0.7237], ["B", 0.457, 0.1208, 0.2235], ["O", 0.9924, 0.3579, 0.2453], ["Zr", 0.5543, 0.6545, 0.3155], ["O", 0.8747, 0.5417, 0.0921], ["Zr", 0.1869, 0.3691, 0.5209], ["Zr", 0.7762, 0.3181, 0.861], ["B", 0.6537, 0.2403, 0.1648], ["Zr", 0.8139, 0.3099, 0.5588], ["Zr", 0.8394, 0.0083, 0.437], ["B", 0.444, 0.9127, 0.339], ["O", 0.7188, 0.9686, 0.0848], ["O", 0.9514, 0.2882, 0.679], ["B", 0.4939, 0.8353, 0.1281], ["B", 0.6825, 0.0704, 0.0188], ["B", 0.0405, 0.2105, 0.695], ["O", 0.7137, 0.7458, 0.295], ["O", 0.1733, 0.8297, 0.2828], ["Zr", 0.54, 0.31, 0.6521], ["Zr", 0.9413, 0.0139, 0.8515], ["B", 0.1098, 0.7908, 0.1899], ["O", 0.0235, 0.3332, 0.4561], ["N", 0.7283, 0.3963, 0.6955], ["O", 0.4545, 0.0376, 0.327], ["Zr", 0.6935, 0.5129, 0.0962], ["N", 0.8323, 0.3949, 0.3932], ["B", 0.4315, 0.7686, 0.5153], ["N", 0.5067, 0.5738, 0.1216], ["N", 0.1405, 0.0853, 0.1297], ["B", 0.2541, 0.7722, 0.6639], ["O", 0.3284, 0.4894, 0.5065], ["O", 0.5549, 0.9275, 0.7282], ["N", 0.5112, 0.8138, 0.0139], ["Zr", 0.1071, 0.4994, 0.1887], ["B", 0.6623, 0.7394, 0.54], ["B", 0.8465, 0.9376, 0.0823], ["B", 0.7407, 0.4132, 0.3062], ["N", 0.0646, 0.6735, 0.1791], ["N", 0.7098, 0.1858, 0.06], ["O", 0.7924, 0.9267, 0.7694], ["O", 0.7012, 0.6517, 0.618], ["Zr", 0.2593, 0.1134, 0.9776], ["N", 0.9317, 0.0384, 0.0704], ["O", 0.3692, 0.0645, 0.8466], ["B", 0.9499, 0.3626, 0.3623], ["Zr", 0.5952, 0.1358, 0.4231], ["O", 0.2744, 0.7648, 0.9976], ["O", 0.946, 0.6304, 0.6663], ["O", 0.1592, 0.8114, 0.5786], ["O", 0.8586, 0.8513, 0.1826], ["Zr", 0.8869, 0.2112, 0.1569], ["B", 0.3111, 0.5089, 0.3864], ["O", 0.3018, 0.2487, 0.4601], ["O", 0.9376, 0.2996, 0.9996], ["O", 0.2761, 0.8746, 0.7398], ["O", 0.2686, 0.059, 0.5492], ["O", 0.2029, 0.6868, 0.7504], ["Zr", 0.1653, 0.8207, 0.8834], ["O", 0.0728, 0.8728, 0.1003], ["B", 0.0025, 0.3944, 0.9588], ["O", 0.1964, 0.4717, 0.3521], ["Zr", 0.3974, 0.0011, 0.6896], ["N", 0.4783, 0.8338, 0.2452], ["O", 0.1703, 0.4808, 0.6653], ["Zr", 0.0562, 0.5634, 0.7745], ["O", 0.8621, 0.8667, 0.9699], ["O", 0.7492, 0.8307, 0.5381], ["O", 0.1274, 0.9954, 0.9078], ["Zr", 0.6699, 0.8482, 0.9299], ["N", 0.1097, 0.4404, 0.0102], ["Zr", 0.206, 0.9197, 0.4266], ["O", 0.3529, 0.3207, 0.7112], ["N", 0.7331, 0.3393, 0.1997], ["B", 0.395, 0.5353, 0.1802], ["N", 0.6763, 0.4565, 0.9289], ["Zr", 0.6434, 0.5508, 0.7701], ["O", 0.2287, 0.2556, 0.8773], ["O", 0.6702, 0.5126, 0.3022], ["O", 0.6321, 0.0308, 0.9163], ["O", 0.03, 0.6948, 0.9054], ["O", 0.1594, 0.2524, 0.6772], ["B", 0.0542, 0.8712, 0.6073], ["B", 0.2676, 0.1338, 0.4486], ["Zr", 0.9304, 0.702, 0.0564], ["B", 0.2524, 0.2753, 0.7606], ["O", 0.2839, 0.5178, 0.8917], ["B", 0.2378, 0.0957, 0.2132], ["N", 0.7671, 0.123, 0.5569], ["N", 0.5595, 0.193, 0.2363], ["Zr", 0.3468, 0.5539, 0.6932], ["O", 0.948, 0.4436, 0.8593], ["O", 0.6235, 0.3032, 0.4935], ["O", 0.6845, 0.9983, 0.3667], ["Zr", 0.4061, 0.6462, 0.9829], ["B", 0.2304, 0.4826, 0.9965], ["O", 0.7304, 0.7187, 0.0849], ["N", 0.2211, 0.0807, 0.3413], ["B", 0.7584, 0.7765, 0.1938], ["N", 0.3971, 0.5486, 0.3072], ["O", 0.0073, 0.9262, 0.5099]]}, "structure_after_r2scan": {"lattice_angstrom": [[11.073, -0.043, -0.068], [-0.043, 11.679, 0.102], [-0.068, 0.102, 11.032]], "sites_fractional": [["N", 0.286, 0.5166, 0.1129], ["O", 0.5067, 0.48, 0.6747], ["N", 0.3546, 0.7143, 0.6017], ["O", 0.0085, 0.8652, 0.7236], ["N", 0.3927, 0.8761, 0.4533], ["O", 0.6176, 0.231, 0.7828], ["O", 0.0237, 0.0985, 0.7189], ["Zr", 0.8297, 0.77, 0.6926], ["O", 0.8202, 0.1379, 0.8372], ["O", 0.8979, 0.1265, 0.3153], ["O", 0.7288, 0.7131, 0.8339], ["N", 0.5466, 0.7234, 0.4761], ["O", 0.4864, 0.6356, 0.8194], ["N", 0.3467, 0.118, 0.1498], ["B", 0.0465, 0.9964, 0.1008], ["O", 0.5168, 0.1165, 0.6], ["Zr", 0.6735, 0.0727, 0.7246], ["B", 0.4557, 0.1194, 0.2221], ["O", 0.0038, 0.3501, 0.2461], ["Zr", 0.568, 0.6554, 0.3061], ["O", 0.8894, 0.5391, 0.0937], ["Zr", 0.1954, 0.3684, 0.5241], ["Zr", 0.7851, 0.3186, 0.8479], ["B", 0.6562, 0.2383, 0.164], ["Zr", 0.8138, 0.3106, 0.553], ["Zr", 0.8426, 0.0124, 0.4387], ["B", 0.4502, 0.9142, 0.3413], ["O", 0.7089, 0.9633, 0.0811], ["O", 0.9357, 0.2845, 0.6967], ["B", 0.4973, 0.8364, 0.1289], ["B", 0.6793, 0.0689, 0.0227], ["B", 0.0298, 0.2108, 0.7005], ["O", 0.7377, 0.7403, 0.3319], ["O", 0.1773, 0.833, 0.2811], ["Zr", 0.5373, 0.3147, 0.6467], ["Zr", 0.9372, 0.0122, 0.8524], ["B", 0.1122, 0.7915, 0.1879], ["O", 0.0241, 0.3274, 0.4659], ["N", 0.7281, 0.4014, 0.6836], ["O", 0.456, 0.035, 0.3248], ["Zr", 0.7019, 0.5077, 0.094], ["N", 0.8391, 0.3937, 0.3877], ["B", 0.4297, 0.7674, 0.5116], ["N", 0.5101, 0.5738, 0.1185], ["N", 0.1306, 0.0837, 0.1283], ["B", 0.2546, 0.7694, 0.6648], ["O", 0.3393, 0.4846, 0.5089], ["O", 0.5569, 0.9264, 0.7423], ["N", 0.51, 0.8118, 0.0126], ["Zr", 0.1, 0.5043, 0.1866], ["B", 0.6606, 0.7421, 0.5354], ["B", 0.8362, 0.9307, 0.082], ["B", 0.7442, 0.4095, 0.3012], ["N", 0.067, 0.6779, 0.1788], ["N", 0.7149, 0.1772, 0.0676], ["O", 0.7913, 0.9346, 0.7621], ["O", 0.7051, 0.6545, 0.6115], ["Zr", 0.2566, 0.1118, 0.975], ["N", 0.9245, 0.0289, 0.0676], ["O", 0.3643, 0.0648, 0.8402], ["B", 0.9574, 0.3561, 0.3622], ["Zr", 0.5968, 0.1328, 0.4235], ["O", 0.272, 0.7589, 0.0011], ["O", 0.9453, 0.6411, 0.6634], ["O", 0.1575, 0.8114, 0.5793], ["O", 0.8564, 0.851, 0.1895], ["Zr", 0.8958, 0.2038, 0.1511], ["B", 0.3148, 0.514, 0.3883], ["O", 0.297, 0.2431, 0.4582], ["O", 0.9444, 0.2992, 0.9921], ["O", 0.2816, 0.8678, 0.7418], ["O", 0.2633, 0.0586, 0.5531], ["O", 0.2031, 0.6873, 0.7546], ["Zr", 0.1611, 0.82, 0.8862], ["O", 0.072, 0.8715, 0.0957], ["B", 0.0046, 0.3974, 0.9543], ["O", 0.1966, 0.4783, 0.3559], ["Zr", 0.3939, 0.9971, 0.6865], ["N", 0.4875, 0.8372, 0.2486], ["O", 0.1678, 0.4852, 0.6636], ["Zr", 0.0544, 0.569, 0.773], ["O", 0.8482, 0.8608, 0.9701], ["O", 0.7383, 0.8386, 0.5458], ["O", 0.1278, 0.9907, 0.906], ["Zr", 0.6509, 0.8626, 0.9088], ["N", 0.1124, 0.4447, 0.0053], ["Zr", 0.2053, 0.9207, 0.4259], ["O", 0.3443, 0.3179, 0.6993], ["N", 0.7342, 0.3373, 0.1946], ["B", 0.3969, 0.5399, 0.1815], ["N", 0.6886, 0.4542, 0.9224], ["Zr", 0.6487, 0.5524, 0.7658], ["O", 0.2303, 0.2551, 0.8786], ["O", 0.676, 0.5076, 0.2959], ["O", 0.6217, 0.0426, 0.9166], ["O", 0.0234, 0.6966, 0.9054], ["O", 0.1468, 0.2576, 0.6789], ["B", 0.0541, 0.871, 0.6091], ["B", 0.2612, 0.1319, 0.4497], ["Zr", 0.9244, 0.7046, 0.0597], ["B", 0.2467, 0.2748, 0.7588], ["O", 0.2934, 0.5169, 0.8894], ["B", 0.2317, 0.0943, 0.212], ["N", 0.7666, 0.1264, 0.5541], ["N", 0.5575, 0.1923, 0.2344], ["Zr", 0.346, 0.5579, 0.6928], ["O", 0.9459, 0.4485, 0.8553], ["O", 0.6216, 0.2993, 0.487], ["O", 0.6861, 0.001, 0.3638], ["Zr", 0.4081, 0.6484, 0.9793], ["B", 0.2347, 0.4843, 0.9954], ["O", 0.7327, 0.6988, 0.1226], ["N", 0.2159, 0.0791, 0.3417], ["B", 0.77, 0.7671, 0.2213], ["N", 0.4016, 0.5583, 0.31], ["O", 0.0067, 0.9267, 0.5095]]}, "run_times": ["r²SCAN and HSE06 on the channel's crystal in our DFT code (8 atoms): 8 s on 16 vCPUs (Intel Xeon).", "melt, quench and vibrations of the glass with PET-MAD, 6 runs (116 atoms): 2,058 to 3,428 s each on 4 vCPUs (AMD EPYC).", "r²SCAN relaxation of the glass in our DFT code, 6 runs (116 atoms): 168 to 558 s each on 16 vCPUs (AMD EPYC, Intel Xeon).", "levels of the glass in our DFT code, once with HSE06 and twice with dielectric-dependent PBE0, 6 runs (116 atoms): 211 to 579 s each on 16 vCPUs (AMD EPYC, Intel Xeon).", "melt and quench of the insulator on the channel with PET-MAD, 10 runs (289 atoms): 886 to 1,670 s each on 16 vCPUs (AMD EPYC, Intel Xeon).", "r²SCAN relaxation of the stack in our DFT code, 10 runs (385 atoms): 208 to 680 s each on 16 vCPUs (AMD EPYC, Intel Xeon)."]}